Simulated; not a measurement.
{"reaction": "[Sn(C₂H₄NO₂)(OH)₃(H₂O)] + C₂H₅NO₂ ⇌ [Sn(C₂H₄NO₂)₂(OH)₂] + 2 H₂O", "what": "Exchange of hydroxide, oxide or water for C₂H₅NO₂, to give Sn(IV) with 2 × glycinate, at a net charge of 0", "ligand": {"name": "glycinate", "as_a_neutral_molecule": "C₂H₅NO₂", "SMILES_without_its_movable_protons,_and_with_its_donors_numbered": "[NH2:1]CC([O-:2])=[O:3]"}, "about": "An equilibrium in water at 25 °C and infinite dilution, of the sort that decides what wet etches, cleans and polishes dissolve and keep in solution. A complex here has one central atom, and is given in its lowest form found, with whatever number of bound waters that has. Ions and ligands are crossed to fill series, so many of these species would really precipitate, polymerise or react further, or form too slowly to be seen, and none of that is considered.", "series": ["Exchange of hydroxide, oxide or water for C₂H₅NO₂, to give M(IV) with 2 × glycinate, at a net charge of 0", "Exchange of hydroxide, oxide or water for L, with a charge of 0, to give Sn(IV) with 2 × L, at a net charge of 0", "Exchange of hydroxide, oxide or water for C₂H₅NO₂, to give Sn(IV) with n × glycinate, at a net charge of 0", "Exchange of hydroxide, oxide or water for C₂H₅NO₂, to give Sn(IV) with 2 × glycinate, at a net charge of q"], "method": {"solvent": "There are two models of the water, both inside a continuum. The fuller one gives each solute 12 explicit outer waters, beyond any that are bound to its centre. The other has no outer waters. The continuum has no hydrogen bonds, and hydrates small or highly charged ions too weakly, so without outer waters a reaction that neutralises charge is often too favourable by many powers of ten.", "structures": "The learned potential OrbMol-v2, with a cheap continuum and corrections from DFT, searched the number of bound waters, the donors, the protons' places, the shape and the conformation. The lowest forms were then relaxed in B3LYP-D4 by PySCF, in C-PCM water with SMD's radii, with def2-SVP on H to F, def2-TZVP on heavier atoms (less the main groups' f functions), and diffuse functions on N, chalcogens and halogens. They were ranked by their free energy in ωB97M-V, the main method, less 8 kJ/mol for each bound water, which is our estimate of its gain from outer waters. The lowest was given outer waters, as were any close second and any likely form with one or two more bound waters, which may last only among outer ones. The lowest of those was then taken, by that method and the potential's vibrations, or by DFT's own where those were in doubt. It's used in every method. The model with no outer waters uses the form from which that cluster was begun, which needn't be its own lowest. Except under its clusters, a species is described below as it is with no outer waters.", "outer_waters": "The learned potential searched about 250 arrangements of the outer waters on that form, and B3LYP-D4 relaxed the whole of the likeliest cluster in which the solute keeps its protons and ligands. Its vibrations are from one-sided differences of DFT's forces, less the potential's estimate of their anharmonic error. A solute X has the chemical potential of X(H₂O)₁₂, less that of (H₂O)₁₂ at a twelfth of the liquid's concentration. One minimum so stands for the liquid's many arrangements. Bound waters may come off as it relaxes, which leaves more than 12 outer ones, and those further ones are subtracted at water's own chemical potential. The solute's conformation isn't searched again among the waters, so it may keep an inner hydrogen bond that they would really open. A free ligand, or an ion with only water's ligands, usually has the mean of two or three independent searches. Any CCSD(T) value with outer waters is ωB97M-V's, plus what CCSD(T) changes in the reaction without them, in which each proton is for this counted as H₃O⁺ less H₂O. There is none if a species has another form among the waters.", "free_energies": "All methods share the terms for nuclear motion: a rigid rotor with B3LYP-D4's unscaled harmonic vibrations, from differences of its forces, with Grimme's free-rotor entropy for modes under about 100 cm⁻¹. Small imaginary wavenumbers, which waters' nearly free turns often give, count as real. The terms include the spin's multiplicity and the symmetry number, which for a complex and its clusters is that of its donors on the nearest ideal polyhedron, halved if it's chiral and its ligand isn't. A linear complex has the whole molecule's, if that is larger. Other forms, conformers and orbital degeneracy aren't counted. Solutes are at 1 mol/L, and water is the pure liquid.", "energies": "Final energies are single points by PySCF, in the def2-TZVPD basis with density fitting, in SMD's continuum of water at 25 °C, with SMD18's radii for Br and I and at least 2 Å for each metal. Elements past Kr have def2's scalar-relativistic core potentials, and there is no other relativity, no spin–orbit coupling and no counterpoise correction. The second continuum is C-PCM, with 1.2 times the van der Waals radii (1.32 Å for H, and at least 2.4 Å for metals) and no surface tensions. The values in a vacuum are on the same structures. There most ions with two or more negative charges don't bind their last electrons, which only the basis holds in. CCSD(T) is a composite estimate of its basis limit in a vacuum, with ωB97M-V's solvation energy added: Hartree–Fock in quadruple zeta, MP2's correlation extrapolated from triple and quadruple zeta (both by PySCF), and Psi4's DLPNO-CCSD(T) less its local MP2 in triple zeta, with its normal cut-offs, but for a tight one on pairs and looser ones on triples. The bases are jun-cc-pV(n+d)Z for H, B to F and Al to Cl, cc-pwCVnZ for the d block, and aug-cc-pwCVnZ less its highest diffuse shell for the heavier p block, with core potentials from Cu on. The d block's outer cores and the heavier p block's d shells are correlated, and other cores are frozen. On 14 small reactions of ours, the local approximation was 0.014 eV (0.6% of their mean size) from canonical CCSD(T) on average, and at most 0.04 eV (3%), and bound every complex a little too weakly.", "water": "With outer waters, a water molecule's chemical potential is the step from (H₂O)₁₂ to (H₂O)₁₃, by the means of about 16 searches of each. Without them, it's that of one molecule in the continuum, at 55.34 mol/L.", "properties": "Charges, spins and Wiberg's bond orders are of ωB97M-V's orbitals in SMD, in intrinsic atomic orbitals that are built on the free atoms' Hartree–Fock orbitals. The frontier levels are that calculation's too, where the lowest empty one is often a diffuse state, and the dipole is about the centre of mass.", "tests": "Of 464 species that were searched again with twice the starts, 13 came out over 14 kJ/mol lower with outer waters, which is 2.5 powers of ten in a constant, and 13 as much higher. The largest fall was 25 kJ/mol. Of 925 searches of outer waters on ions that had several, 1 ended over 25 kJ/mol above their middle one, or the lower of two. Such a stray is left out, but wouldn't be noticed in a complex with a ligand, which nearly always has only one. In 189 reactions with no outer waters, ωB97M-V/def2-QZVPPD was 2.9 kJ/mol from the main method on average (4.2% of their free energies' mean size). In 189 reactions with no outer waters, ωB97M-V by Psi4 was 0.9 kJ/mol from the main method on average (1.3% of their free energies' mean size).", "runs": "The runs below include those on rival forms, whose warnings needn't apply to the forms that are used."}, "results": [{"model": "with 12 outer waters", "equation": "[Sn(C₂H₄NO₂)(OH)₃(H₂O)] + C₂H₅NO₂ ⇌ [Sn(C₂H₄NO₂)₂(OH)₂] + 2 H₂O", "known_error": "We found too few measured constants of this sort to check it. As a rough guide, this is the check of our binding constants. Against 553 binding constants that were measured, or follow from measured constants, ωB97M-V's values with 12 outer waters were 2.5 powers of ten off on average (50% of their mean size), with a mean error of +1.8.", "scatter": "Independent searches of one solute's outer waters scatter by about 6 kJ/mol, which here is a standard deviation of about 1.5 in the value.", "log₁₀ K of exchange": {"ωB97M-V": 0.0, "PBE0-D3(BJ)": 0.5, "r²SCAN-D4": -1.8, "CCSD(T)": 0.6}, "agreement": "The 4 methods differ in sign, and span 2.4. They share the structures and the model of the water, whose errors aren't in that spread."}, {"model": "with no outer waters", "equation": "[Sn(C₂H₄NO₂)(OH)₃(H₂O)] + C₂H₅NO₂ ⇌ [Sn(C₂H₄NO₂)₂(OH)₂] + 2 H₂O", "known_error": "We found too few measured constants of this sort to check it. As a rough guide, this is the check of our binding constants. Against 553 binding constants that were measured, or follow from measured constants, ωB97M-V's values with no outer waters were 9.3 powers of ten off on average (185% of their mean size), with a mean error of +9.3.", "log₁₀ K of exchange": {"ωB97M-V": 6.9, "PBE0-D3(BJ)": 7.3, "r²SCAN-D4": 5.9, "LC-ωPBE-D3(BJ)": 7.8, "CCSD(T)": 7.4}, "agreement": "The 5 methods agree in sign, and span 1.9, or 28% of ωB97M-V's value. They share the structures and the model of the water, whose errors aren't in that spread.", "in_another_continuum": {"ωB97M-V in C-PCM": 9.3}}], "free_energy's_parts_kJ_per_mol": {"ωB97M-V energy in a vacuum": -178.1, "ωB97M-V SMD solvation": 143.4, "B3LYP-D4 nuclear motion, with spin and symmetry": -4.5, "total with no outer waters": -39.3, "ωB97M-V change to the model with outer waters": 39.2, "total with 12 outer waters": 0.0}, "species": [{"species": "[Sn(C₂H₄NO₂)(OH)₃(H₂O)]", "spin": "singlet", "coordination_number": 6, "shape": "distorted octahedral", "opposite_each_other": ["H₂O and OH", "OH and amine N of C₂H₄NO₂", "OH and carboxyl O of C₂H₄NO₂"], "bonds_to_the_centre": [{"donor": "carboxyl O of C₂H₄NO₂", "B3LYP-D4_lengths_Å": [2.133], "ωB97M-V_bond_orders": [0.41]}, {"donor": "amine N of C₂H₄NO₂", "B3LYP-D4_lengths_Å": [2.237], "ωB97M-V_bond_orders": [0.39]}, {"donor": "OH", "B3LYP-D4_lengths_Å": [2.016, 2.022, 2.024], "ωB97M-V_bond_orders": [0.63, 0.61, 0.6]}, {"donor": "H₂O", "B3LYP-D4_lengths_Å": [2.323], "ωB97M-V_bond_orders": [0.25]}], "ωB97M-V_charges_e": {"Sn": 1.94, "C₂H₄NO₂": -0.41, "OH, on average": -0.57, "H₂O": 0.17}, "most_positive_proton": {"on": "O", "ωB97M-V_charge_e": 0.441, "B3LYP-D4_bond_length_Å": 0.973}, "ωB97M-V_levels_eV": {"highest filled": -10.376, "lowest empty": 0.302}, "ωB97M-V_dipole_D": 12.96, "ωB97M-V_SMD_solvation_energy_kJ_per_mol": -194.7, "CCSD_T1_diagnostic": 0.015, "B3LYP-D4_zero_point_energy_kJ_per_mol": 350.5, "symmetry_number": 0.5, "searched": {"relaxations by the learned potential": 176, "constitutions ranked by DFT": 17, "forms that DFT began to relax": 9}, "other_forms": [{"form": "[Sn(C₂H₄NO₂)(OH)₃]", "spin": "singlet", "shape": "trigonal bipyramidal", "donors": {"amine N of C₂H₄NO₂": 1, "carboxyl O of C₂H₄NO₂": 1, "OH": 3}, "free_energy_above_it_with_no_outer_waters_kJ_per_mol": {"ωB97M-V": 20.2, "PBE0-D3(BJ)": 14.1, "r²SCAN-D4": 21.1, "LC-ωPBE-D3(BJ)": 16.5}}], "its_clusters_with_outer_waters": [{"hydrogen_bonds_given_to_the_outer_waters": 7, "hydrogen_bonds_taken_from_them": 7, "ωB97M-V_charge_on_them_e": -0.06, "B3LYP-D4_bonds_to_the_centre_Å": {"carboxyl O of C₂H₄NO₂": [2.141], "amine N of C₂H₄NO₂": [2.21], "OH": [2.033, 2.048, 2.051], "H₂O": [2.204]}, "ωB97M-V_chemical_potential_less_that_with_no_outer_waters_kJ_per_mol": -19.6}]}, {"species": "C₂H₅NO₂", "spin": "singlet", "the_ligands'_movable_protons_are_on": {"amine N": 1}, "most_positive_proton": {"on": "N", "ωB97M-V_charge_e": 0.39, "B3LYP-D4_bond_length_Å": 1.029}, "ωB97M-V_most_negative_donor's_charge_e": -0.76, "ωB97M-V_levels_eV": {"highest filled": -9.966, "lowest empty": 1.012}, "ωB97M-V_dipole_D": 15.44, "ωB97M-V_SMD_solvation_energy_kJ_per_mol": -195.6, "CCSD_T1_diagnostic": 0.016, "B3LYP-D4_zero_point_energy_kJ_per_mol": 213.5, "symmetry_number": 1, "searched": {"relaxations by the learned potential": 264, "constitutions ranked by DFT": 4, "forms that DFT began to relax": 11}, "its_clusters_with_outer_waters": [{"hydrogen_bonds_given_to_the_outer_waters": 3, "hydrogen_bonds_taken_from_them": 3, "ωB97M-V_charge_on_them_e": -0.06, "ωB97M-V_chemical_potential_less_that_with_no_outer_waters_kJ_per_mol": -8.4}, {"hydrogen_bonds_given_to_the_outer_waters": 2, "hydrogen_bonds_taken_from_them": 3, "ωB97M-V_charge_on_them_e": -0.11, "ωB97M-V_chemical_potential_less_that_with_no_outer_waters_kJ_per_mol": -5.4}, {"hydrogen_bonds_given_to_the_outer_waters": 3, "hydrogen_bonds_taken_from_them": 5, "ωB97M-V_charge_on_them_e": -0.12, "ωB97M-V_chemical_potential_less_that_with_no_outer_waters_kJ_per_mol": -6.4}]}, {"species": "[Sn(C₂H₄NO₂)₂(OH)₂]", "spin": "singlet", "coordination_number": 6, "shape": "distorted octahedral", "opposite_each_other": ["OH and carboxyl O of C₂H₄NO₂", "OH and carboxyl O of C₂H₄NO₂", "amine N of C₂H₄NO₂ and amine N of C₂H₄NO₂"], "bonds_to_the_centre": [{"donor": "carboxyl O of C₂H₄NO₂", "B3LYP-D4_lengths_Å": [2.142, 2.15], "ωB97M-V_bond_orders": [0.4, 0.39]}, {"donor": "amine N of C₂H₄NO₂", "B3LYP-D4_lengths_Å": [2.222, 2.223], "ωB97M-V_bond_orders": [0.41, 0.41]}, {"donor": "OH", "B3LYP-D4_lengths_Å": [2.015, 2.017], "ωB97M-V_bond_orders": [0.63, 0.62]}], "ωB97M-V_charges_e": {"Sn": 1.91, "C₂H₄NO₂, on average": -0.4, "OH, on average": -0.56}, "most_positive_proton": {"on": "O", "ωB97M-V_charge_e": 0.395, "B3LYP-D4_bond_length_Å": 0.97}, "ωB97M-V_levels_eV": {"highest filled": -10.387, "lowest empty": 0.417}, "ωB97M-V_dipole_D": 8.72, "ωB97M-V_SMD_solvation_energy_kJ_per_mol": -185.4, "CCSD_T1_diagnostic": 0.0156, "B3LYP-D4_zero_point_energy_kJ_per_mol": 439.5, "symmetry_number": 1.0, "searched": {"relaxations by the learned potential": 264, "constitutions ranked by DFT": 25, "forms that DFT began to relax": 9}, "other_forms": [{"form": "[Sn(C₂H₄NO₂)(C₂H₅NO₂)(OH)₃]", "spin": "singlet", "shape": "octahedral", "donors": {"carboxyl O of C₂H₅NO₂": 1, "amine N of C₂H₄NO₂": 1, "carboxyl O of C₂H₄NO₂": 1, "OH": 3}, "the_ligands'_movable_protons_are_on": {"amine N": 1}, "free_energy_above_it_with_no_outer_waters_kJ_per_mol": {"ωB97M-V": 26.7, "PBE0-D3(BJ)": 26.9, "r²SCAN-D4": 20.3, "LC-ωPBE-D3(BJ)": 30.7}}], "B3LYP-D4_harmonic_wavenumbers_cm⁻¹": "37 71 74 80 95 120 128 145 174 175 182 216 222 243 261 294 319 453 468 520 526 544 560 584 586 660 660 732 735 838 858 914 917 950 953 1065 1066 1127 1128 1165 1168 1316 1316 1342 1344 1368 1369 1422 1426 1570 1572 1674 1683 3092 3093 3158 3158 3464 3465 3529 3529 3785 3786", "B3LYP-D4_atoms_Å": "Sn 0.000 0.000 0.000; N 1.261 1.512 -1.031; C 1.193 2.812 -0.331; C -0.053 2.944 0.546; O -0.357 4.051 0.994; O -0.717 1.862 0.802; H 0.921 1.600 -1.995; H 2.229 1.178 -1.094; H 1.215 3.645 -1.045; H 2.064 2.907 0.335; N -1.012 -0.920 1.753; C -0.283 -0.600 2.998; C 1.174 -0.210 2.740; O 1.954 -0.140 3.691; O 1.509 0.059 1.520; H -1.987 -0.606 1.806; H -1.041 -1.933 1.599; H -0.763 0.262 3.484; H -0.307 -1.446 3.697; O -1.552 -0.113 -1.284; O 0.929 -1.631 -0.732; H -2.170 0.624 -1.151; H 0.475 -1.956 -1.526", "its_clusters_with_outer_waters": [{"hydrogen_bonds_given_to_the_outer_waters": 5, "hydrogen_bonds_taken_from_them": 6, "ωB97M-V_charge_on_them_e": -0.11, "B3LYP-D4_bonds_to_the_centre_Å": {"carboxyl O of C₂H₄NO₂": [2.156, 2.158], "amine N of C₂H₄NO₂": [2.185, 2.209], "OH": [2.024, 2.028]}, "ωB97M-V_chemical_potential_less_that_with_no_outer_waters_kJ_per_mol": -5.2}], "the_first_cluster's_B3LYP-D4_atoms_Å": "Sn 0.000 0.000 0.000; N 1.067 1.635 -1.033; C 1.146 2.840 -0.187; C 0.101 2.852 0.928; O -0.100 3.887 1.561; O -0.511 1.734 1.174; H 0.530 1.821 -1.897; H 2.001 1.322 -1.316; H 1.029 3.751 -0.787; H 2.131 2.875 0.301; N -0.664 -1.274 1.647; C 0.201 -1.080 2.826; C 1.598 -0.580 2.459; O 2.505 -0.635 3.289; O 1.742 -0.082 1.272; H -1.660 -1.128 1.902; H -0.583 -2.259 1.323; H -0.249 -0.322 3.485; H 0.298 -2.014 3.395; O -1.733 0.153 -1.042; O 0.837 -1.405 -1.193; H -2.426 0.702 -0.589; H 0.200 -2.093 -1.494; O -3.207 -1.945 -1.712; H -3.589 -1.784 -2.588; H -2.639 -1.142 -1.515; O -0.190 -4.034 0.851; H -0.521 -3.955 -0.071; H 0.771 -3.846 0.759; O -0.954 -3.458 -1.770; H -1.840 -3.020 -1.834; H -0.883 -4.045 -2.538; O -3.393 -1.010 2.523; H -4.017 -1.117 1.759; H -3.671 -1.651 3.194; O 2.402 -3.099 0.320; H 1.933 -2.446 -0.256; H 2.907 -3.656 -0.291; O -2.839 1.704 2.698; H -3.029 0.744 2.786; H -1.954 1.738 2.276; O 4.143 0.316 -0.187; H 3.375 0.187 0.405; H 3.843 -0.060 -1.044; O -1.006 1.718 -3.171; H -1.384 1.099 -2.497; H -0.803 1.160 -3.937; O -4.929 -1.092 0.298; H -5.851 -1.439 0.265; H -4.432 -1.513 -0.441; O -3.867 1.477 0.074; H -4.387 0.646 0.153; H -3.593 1.677 0.997; O 3.071 -0.772 -2.560; H 2.861 -0.103 -3.228; H 2.201 -1.006 -2.143; O -7.539 -1.997 0.333; H -8.072 -1.679 -0.412; H -7.613 -2.964 0.289"}], "run_times": ["a search by a learned potential (OrbMol-v2, with a cheap continuum), with single points and forces by B3LYP-D4 in C-PCM water in PySCF (22 atoms): 632 s on 8 vCPUs (AMD EPYC).", "relaxation of the likeliest forms by B3LYP-D4 in C-PCM water, in PySCF (22 atoms): 863 s on 8 vCPUs (AMD EPYC).", "a search by a learned potential (OrbMol-v2, with a cheap continuum), with single points by B3LYP-D4 in C-PCM water in PySCF, 3 runs (3 to 10 atoms): 18 to 89 s each on 8 vCPUs (AMD EPYC, Intel Xeon).", "relaxation of the likeliest forms by B3LYP-D4 in C-PCM water, in PySCF, 3 runs (3 to 10 atoms): 17 to 198 s each on 4 vCPUs (AMD EPYC).", "vibrations by B3LYP-D4 in C-PCM water, in PySCF, 2 runs (3 to 10 atoms): 5 to 87 s each on 4 vCPUs (AMD EPYC).", "def2-TZVPD single points in PySCF, in four functionals in SMD water, and in ωB97M-V also in C-PCM and a vacuum, 8 runs (3 to 23 atoms): 11 to 1,021 s each on 4 vCPUs (AMD EPYC, Intel Xeon).", "vibrations by B3LYP-D4 in C-PCM water, in PySCF, 4 runs (16 to 26 atoms): 252 to 940 s each on 16 vCPUs (AMD EPYC).", "a search of outer waters by a learned potential (OrbMol-v2, with a cheap continuum), 5 runs (46 to 59 atoms): 730 to 1,175 s each on 32 vCPUs (AMD EPYC, Intel Xeon).", "relaxation with outer waters by B3LYP-D4 in C-PCM water, in PySCF, 5 runs (46 to 59 atoms): 357 to 1,343 s each on 16 vCPUs (AMD EPYC).", "vibrations with outer waters by B3LYP-D4 in C-PCM water, in PySCF, 8 runs (46 to 59 atoms): 1,447 to 4,816 s each on 32 vCPUs (AMD EPYC).", "def2-TZVPD single points in PySCF, in three functionals in SMD water, 2 runs (55 to 59 atoms): 721 to 1,046 s each on 32 vCPUs (AMD EPYC, Intel Xeon).", "def2-TZVPD single points in PySCF, in three functionals in SMD water, 3 runs (46 atoms): 569 to 579 s each on 16 vCPUs (AMD EPYC).", "a search by a learned potential (OrbMol-v2, with a cheap continuum), with single points and forces by B3LYP-D4 in C-PCM water in PySCF (32 atoms): 874 s on 16 vCPUs (Intel Xeon).", "relaxation of the likeliest forms by B3LYP-D4 in C-PCM water, in PySCF (29 atoms): 782 s on 16 vCPUs (Intel Xeon).", "def2-TZVPD single points in PySCF, in four functionals in SMD water, and in ωB97M-V also in C-PCM and a vacuum, 2 runs (26 to 29 atoms): 721 to 783 s each on 8 vCPUs (AMD EPYC)."]}